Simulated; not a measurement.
{"formula": "K2O", "space_group": "Fm-3m", "property": "relaxed structure and ground state", "method": {"name": "optB88-vdW", "program": "VASP 6.6.1", "in_general": "The crystal is relaxed with density functional theory in VASP, a plane-wave PAW code, using optB88-vdW, a nonlocal van der Waals functional, with spin. DFT starts from a learned potential's guess (PET-MAD or PET-OMat) where that lies near the starting structure, and from the starting structure too where the guess goes far. A few collinear magnetic orders are tried wherever a moment survives, and the relaxation keeps the starting symmetry unless such an order lowers it. All this is at 0 K, for perfectly ordered crystals, without zero-point energy, spin–orbit coupling or a Hubbard U. VASP gives the energies, forces and stresses, and our own optimiser moves the atoms and the cell, with the stress corrected for the finite cutoff."}, "structure": {"cell": {"a": 6.369}, "sites": [["K", "8c", 0.25, 0.25, 0.25], ["O", "4a", 0, 0, 0]], "relaxed_in": "optB88-vdW", "starting_structure": "a measured one from the Crystallography Open Database", "before_relaxation": {"space_group": "Fm-3m", "cell": {"a": 6.436}, "sites": [["K", "8c", 0.25, 0.25, 0.25], ["O", "4a", 0, 0, 0]]}}, "values": {"volume_Å3_per_atom": 21.53, "density_g_per_cm3": 2.42, "formation_energy_eV_per_atom": -1.284, "band_gap_eV": 1.83, "least_direct_gap_eV": 2.34, "magnetic_order": "none"}, "measured": ["Measured at an unlisted temperature: a = 6.436 Å (Zintl et al., Zeitschrift für Elektrochemie und angewandte physikalische Chemie 40, 588, 1934; COD 1010878). Cells that old were often given in kX units, and so may be 0.2% too short. The relaxed volume is 3.1% smaller."], "notes_on_the_results": {"notes": ["Relaxed K₂O: space group Fm-3m, 3 atoms in the primitive cell, 21.53 Å³ per atom, 2.42 g/cm³", "Neighbours: K has 4 O at 2.76 Å [KO₄ tetrahedron]. O has 8 K at 2.76 Å [OK₈ cube]. The shortest K–K distance is 3.18 Å.", "Formation energy: −1.284 eV per atom, from bcc K (space group Im-3m) and O₂ molecules.", "Magnetism: no moments survive from a start with parallel spins.", "Band gap (optB88-vdW): 1.83 eV, indirect, from X to Γ. The least direct gap is 2.34 eV, at Γ."]}, "run_times": {"this_calculation": ["VASP, optB88-vdW single point, 2 runs (3 atoms): 23 s (4×4×4 k-mesh, spin-polarised, light settings) and 24 s (7×7×7 k-mesh) on 16 vCPUs (AMD EPYC).", "The learned potential PET-OMat, finite-difference Hessian to precondition DFT's relaxation (3 atoms): 9 s on 4 vCPUs (AMD EPYC).", "VASP, optB88-vdW relaxation (3 atoms, 4×4×4 k-mesh, 3 steps): 33 s on 16 vCPUs (AMD EPYC).", "VASP, optB88-vdW single point with band energies (3 atoms, 5×5×5 k-mesh, bands at 75 k-points): 27 s on 16 vCPUs (Intel Xeon).", "Together these used 29 vCPU-minutes."]}}